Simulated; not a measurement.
{"material": "amorphous SiO₂/largely crystalline HfO₂ with an oxide layer of 75% Sc and 25% Ge", "family": "dipole layers between amorphous silica and largely crystalline hafnia", "design": {"dopant": "Ge", "codopant": "Sc", "share": 75}, "added_cations_1e14_per_cm2": {"Ge": 1.81, "Sc": 5.44}, "method": "Learned potentials made this structure. NEP89 quenched the two films, and PET-MAD relaxed them, and then, with every mass set to 25 u, melted the middle of the stack at 5000 K, held it at 3200 K for 4.5 ps, cooled it to 1400 K in 9 ps and then to 100 K, and relaxed it. r²SCAN at 500 eV (PAW, Γ point, dipole correction) then relaxed it for up to 12 steps, towards 0.12 eV/Å. Atoms tagged 0 stayed where the potentials put them, and those tagged 2 moved as one body. The undoped stacks' and crystalline oxides' values were calculated beforehand in the DFT code, with the same PAW files. A threshold shift is the vacuum step of a blank, which is the same stack with a layer of HfO₂, less this stack's.", "check_against_measurements": "This method missed its check: for six elements, differences between mean shifts were 0.32 V off, where 0.25 was allowed and predicting no change gives 0.44. That supports a large change's direction, and not its size. The other quantities are unchecked. No measured shift was compared for Ge. Measured with Sc alone, in other stacks: −0.05 V for a whole film of its oxide, with fixed charge taken out (Adachi et al., ECS Transactions 11(4), 157, 2007).", "limits": "There is no silicon channel, gate metal or fixed charge, and the layer was put at the interface by hand. The potentials have no explicit long-range electrostatics. PET-MAD's energies favour large dipoles more than r²SCAN's do, so it probably exaggerates differences between layers. The slab's free faces can set its gap. The melt's height is fixed by an assumed volume for each oxide, which the added thickness mostly repeats.", "note": "This is one small glass. Its step scatters from glass to glass by 0.6 to 1.2 V, depending on the layer, so only the mean of many is a prediction. A state's shares are as the DFT code divides it among the atoms, and another division would give other shares.", "zero_of_the_shifts": "The blank only adds HfO₂ to HfO₂, which should shift nothing, yet its vacuum step lies 0.26 ± 0.05 V from that of the stack with no layer, for an unknown cause. So the zero of these shifts is unsure by about that much, and those from the blank were mostly more negative than the measured ones. This layer's mean shift is negative from the blank and positive from the stack with no layer, so the calculation doesn't show which way it moves a threshold.", "threshold_shift_of_all_cells_V": {"mean": -0.05, "standard_error": 0.074, "cells": 128, "mean_from_the_stack_with_no_layer": 0.215}, "r2SCAN": {"vacuum_step_hafnia_less_silica_eV": -1.748, "slab_gap_eV": 3.998, "highest_filled_state_shares": {"O": 0.95, "Si": 0.03, "Hf": 0.0, "Ge": 0.0, "Sc": 0.02}, "lowest_empty_state_shares": {"O": 0.42, "Si": 0.0, "Hf": 0.57, "Ge": 0.0, "Sc": 0.01}, "threshold_shift_V": 0.164, "largest_force_left_eV_per_angstrom": 0.07, "dopants": {"Ge": {"effective_coordination_number": 3.88, "oxygen_bond_angstrom": 1.76, "share_of_its_oxygens_on_Si": 0.14, "share_of_its_oxygens_on_Hf": 0.43}, "Sc": {"effective_coordination_number": 4.96, "oxygen_bond_angstrom": 2.087, "share_of_its_oxygens_on_Si": 0.32, "share_of_its_oxygens_on_Hf": 0.64}}, "Si_O_Si_bridges": 42, "oxygens_on_one_Si": 12, "O_O_bonds": 0}, "structure_from_the_learned_potentials": {"cell_angstrom": [10.5, 10.5, 29.0], "elements": "O O Si O O O O Si O O O Si O O O Si O Si Si O O O O O O O Si O Si Si O O O Si O O Si O Si O Si O O O O Si O O Si O Si O O O O Si O O Si O O Si Si O O Si Si O Si Si O O O Hf O Hf O Hf Hf Hf Hf Hf O O O O O Hf O O O O O O O Hf O Hf O Hf O Hf O O Hf O Hf O Hf O O O Hf O O O O Hf O O O O O Hf O Hf Hf O O O Hf O Hf O O O O Hf O Hf O O O O Ge O O Sc Sc Sc O O O O O Sc Ge O O O O Sc Sc O O", "tags": "011101100111100111110100110110010101000001100110000011000111101100001101111222121222221211121211222122211122121111222122121211211211111122222121111111111111111111111", "positions_angstrom": [[8.967, 6.445, 8.348], [5.269, 1.53, 17.567], [0.498, 2.103, 11.112], [4.744, 6.866, 9.894], [9.405, 0.626, 8.234], [9.51, 8.583, 14.044], [8.858, 4.744, 10.28], [9.169, 3.607, 6.479], [5.308, 5.463, 5.52], [3.743, 1.853, 19.704], [8.375, 10.425, 10.498], [7.243, 7.372, 11.933], [7.303, 8.928, 12.398], [7.286, 8.563, 8.111], [1.901, 3.538, 7.761], [2.696, 1.442, 13.123], [9.434, 2.531, 11.26], [2.0, 4.264, 9.181], [9.693, 10.356, 9.605], [2.722, 9.501, 9.861], [4.008, 9.13, 7.6], [3.578, 4.69, 9.282], [6.119, 5.39, 7.953], [0.86, 5.498, 9.021], [3.266, 0.458, 11.925], [8.052, 0.69, 13.055], [3.455, 10.267, 8.596], [7.827, 0.856, 15.752], [2.625, 9.546, 11.48], [6.698, 5.622, 6.401], [3.082, 10.198, 5.438], [0.425, 0.656, 10.316], [2.336, 0.606, 7.772], [7.44, 10.489, 11.78], [7.866, 4.524, 6.054], [1.196, 1.859, 12.558], [9.377, 0.523, 6.607], [7.292, 7.122, 6.045], [1.704, 3.716, 6.158], [3.676, 7.601, 5.305], [1.979, 0.696, 6.177], [3.507, 2.758, 13.495], [8.0, 6.33, 12.904], [3.804, 6.419, 7.485], [4.608, 0.813, 9.118], [7.454, 4.867, 13.43], [5.992, 0.453, 11.266], [8.884, 2.026, 6.154], [8.414, 7.812, 9.022], [9.402, 3.874, 8.064], [4.685, 5.792, 8.676], [0.396, 0.261, 6.029], [1.402, 3.231, 10.307], [7.03, 2.469, 9.942], [2.661, 4.949, 5.595], [9.754, 5.168, 8.969], [0.123, 4.007, 5.796], [1.224, 9.32, 12.326], [0.384, 3.48, 18.836], [5.958, 4.829, 14.14], [7.72, 7.38, 10.411], [7.172, 8.71, 6.477], [8.108, 3.379, 10.818], [5.723, 6.955, 12.215], [8.358, 9.813, 6.108], [4.127, 9.036, 5.984], [3.829, 6.07, 5.902], [2.122, 2.226, 5.601], [4.294, 6.886, 11.475], [5.535, 1.655, 10.261], [5.762, 9.239, 5.811], [9.751, 8.753, 9.262], [0.452, 5.686, 15.589], [5.353, 5.544, 16.068], [3.822, 4.477, 19.964], [3.848, 9.44, 22.16], [0.346, 5.559, 23.64], [2.095, 1.604, 23.264], [7.508, 7.642, 17.648], [7.343, 4.196, 22.17], [5.594, 5.597, 19.475], [2.096, 6.856, 23.268], [9.086, 5.606, 21.689], [7.348, 8.004, 23.695], [9.084, 0.356, 21.677], [0.346, 8.002, 23.691], [3.787, 9.776, 19.902], [0.345, 4.193, 22.166], [5.804, 9.513, 18.341], [10.036, 2.852, 16.066], [0.411, 9.812, 20.029], [5.599, 8.326, 21.88], [0.261, 0.27, 15.043], [2.095, 5.605, 21.685], [2.794, 0.402, 14.39], [0.25, 8.272, 18.551], [7.343, 2.751, 23.693], [7.345, 9.442, 22.161], [9.092, 3.08, 21.877], [8.956, 5.623, 19.615], [9.095, 8.326, 21.877], [0.344, 9.441, 22.162], [7.34, 0.309, 23.635], [0.323, 4.482, 20.145], [9.345, 4.8, 16.118], [7.474, 5.899, 16.445], [9.091, 1.605, 23.263], [5.594, 3.079, 21.879], [2.126, 0.641, 19.42], [5.597, 5.608, 21.687], [2.124, 6.994, 17.82], [7.298, 6.866, 19.544], [2.213, 5.773, 19.573], [9.504, 4.105, 18.193], [3.847, 0.306, 23.634], [2.097, 3.076, 21.874], [0.346, 2.749, 23.686], [9.207, 0.44, 19.387], [5.593, 0.356, 21.675], [3.846, 8.001, 23.691], [7.35, 4.445, 20.073], [2.096, 8.326, 21.876], [0.351, 1.965, 19.435], [5.597, 6.855, 23.273], [7.304, 8.917, 16.198], [5.953, 10.475, 16.426], [5.594, 1.602, 23.264], [8.795, 9.037, 18.807], [4.173, 7.009, 15.2], [0.338, 0.308, 23.633], [5.42, 0.733, 19.463], [5.415, 6.998, 17.676], [3.91, 8.436, 18.299], [9.981, 0.44, 17.517], [9.422, 6.773, 17.832], [7.38, 1.065, 19.592], [7.342, 5.559, 23.651], [9.094, 6.856, 23.273], [3.842, 2.748, 23.693], [3.846, 4.193, 22.167], [2.093, 0.354, 21.681], [5.482, 4.396, 17.874], [3.846, 5.558, 23.642], [1.958, 9.476, 18.087], [9.524, 1.227, 16.007], [5.661, 9.937, 14.507], [1.785, 4.082, 18.268], [2.075, 0.087, 16.255], [3.77, 3.163, 17.936], [4.631, 3.961, 12.513], [3.567, 5.576, 11.997], [8.549, 4.28, 14.394], [2.393, 1.512, 17.557], [4.687, 2.798, 10.957], [3.577, 8.293, 12.028], [2.272, 6.244, 15.884], [0.574, 9.232, 13.998], [1.818, 8.496, 15.033], [3.538, 4.675, 16.295], [7.178, 3.923, 12.09], [3.889, 6.98, 19.736], [7.858, 9.669, 14.324], [3.97, 8.895, 14.474], [0.446, 6.967, 19.939], [3.995, 9.558, 16.459]]}, "structure_after_r2SCAN": {"cell_angstrom": [10.5, 10.5, 29.0], "elements": "O O Si O O O O Si O O O Si O O O Si O Si Si O O O O O O O Si O Si Si O O O Si O O Si O Si O Si O O O O Si O O Si O Si O O O O Si O O Si O O Si Si O O Si Si O Si Si O O O Hf O Hf O Hf Hf Hf Hf Hf O O O O O Hf O O O O O O O Hf O Hf O Hf O Hf O O Hf O Hf O Hf O O O Hf O O O O Hf O O O O O Hf O Hf Hf O O O Hf O Hf O O O O Hf O Hf O O O O Ge O O Sc Sc Sc O O O O O Sc Ge O O O O Sc Sc O O", "tags": "011101100111100111110100110110010101000001100110000011000111101100001101111222121222221211121211222122211122121111222122121211211211111122222121111111111111111111111", "positions_angstrom": [[8.967, 6.445, 8.348], [5.535, 1.506, 17.539], [0.572, 2.079, 11.105], [4.795, 6.846, 9.907], [9.405, 0.626, 8.234], [9.681, 8.487, 14.076], [8.884, 4.723, 10.283], [9.169, 3.607, 6.479], [5.308, 5.463, 5.52], [4.014, 1.817, 19.679], [8.432, 10.447, 10.505], [7.315, 7.371, 11.931], [7.447, 8.921, 12.391], [7.286, 8.563, 8.111], [1.901, 3.538, 7.761], [2.817, 1.392, 13.082], [9.51, 2.512, 11.266], [2.003, 4.268, 9.176], [9.732, 10.354, 9.595], [2.741, 9.464, 9.841], [4.008, 9.13, 7.6], [3.575, 4.705, 9.288], [6.119, 5.39, 7.953], [0.86, 5.498, 9.021], [3.356, 0.416, 11.87], [8.128, 0.695, 13.055], [3.455, 10.267, 8.596], [8.059, 0.782, 15.755], [2.688, 9.508, 11.454], [6.698, 5.622, 6.401], [3.082, 10.198, 5.438], [0.482, 0.64, 10.292], [2.336, 0.606, 7.772], [7.503, 10.495, 11.786], [7.866, 4.524, 6.054], [1.313, 1.828, 12.533], [9.377, 0.523, 6.607], [7.292, 7.122, 6.045], [1.704, 3.716, 6.158], [3.676, 7.601, 5.305], [1.979, 0.696, 6.177], [3.668, 2.682, 13.467], [8.09, 6.307, 12.854], [3.804, 6.419, 7.485], [4.608, 0.813, 9.118], [7.61, 4.833, 13.394], [6.05, 0.431, 11.258], [8.884, 2.026, 6.154], [8.414, 7.812, 9.022], [9.402, 3.874, 8.064], [4.685, 5.792, 8.676], [0.396, 0.261, 6.029], [1.444, 3.221, 10.301], [7.096, 2.429, 9.929], [2.661, 4.949, 5.595], [9.754, 5.168, 8.969], [0.123, 4.007, 5.796], [1.299, 9.29, 12.304], [0.659, 3.432, 18.79], [6.136, 4.803, 14.136], [7.715, 7.363, 10.394], [7.172, 8.71, 6.477], [8.178, 3.331, 10.802], [5.791, 7.011, 12.251], [8.358, 9.813, 6.108], [4.127, 9.036, 5.984], [3.829, 6.07, 5.902], [2.122, 2.226, 5.601], [4.376, 6.862, 11.492], [5.585, 1.626, 10.242], [5.762, 9.239, 5.811], [9.756, 8.747, 9.263], [0.694, 5.617, 15.555], [5.582, 5.535, 16.042], [4.102, 4.444, 19.916], [4.128, 9.414, 22.103], [0.626, 5.532, 23.583], [2.375, 1.577, 23.206], [7.779, 7.61, 17.586], [7.623, 4.17, 22.113], [5.869, 5.572, 19.42], [2.376, 6.829, 23.211], [9.366, 5.58, 21.631], [7.628, 7.977, 23.638], [9.364, 0.329, 21.62], [0.626, 7.975, 23.634], [4.055, 9.738, 19.846], [0.625, 4.166, 22.108], [6.048, 9.473, 18.287], [10.234, 2.812, 15.947], [0.678, 9.759, 19.975], [5.878, 8.299, 21.822], [0.449, 0.206, 14.972], [2.375, 5.579, 21.628], [2.954, 0.333, 14.334], [0.53, 8.205, 18.487], [7.623, 2.724, 23.635], [7.625, 9.416, 22.103], [9.372, 3.053, 21.819], [9.229, 5.574, 19.547], [9.375, 8.299, 21.819], [0.624, 9.414, 22.104], [7.62, 0.282, 23.577], [0.589, 4.445, 20.087], [9.575, 4.754, 16.053], [7.719, 5.847, 16.419], [9.371, 1.579, 23.205], [5.874, 3.053, 21.822], [2.407, 0.601, 19.375], [5.877, 5.581, 21.629], [2.387, 6.94, 17.77], [7.579, 6.832, 19.481], [2.488, 5.73, 19.517], [9.781, 4.039, 18.134], [4.127, 0.28, 23.576], [2.377, 3.05, 21.816], [0.626, 2.723, 23.628], [9.504, 0.388, 19.321], [5.873, 0.33, 21.618], [4.126, 7.974, 23.633], [7.624, 4.411, 20.012], [2.376, 8.3, 21.819], [0.642, 1.927, 19.413], [5.877, 6.828, 23.216], [7.455, 8.838, 16.111], [6.158, 10.442, 16.373], [5.873, 1.575, 23.206], [9.085, 9.005, 18.681], [4.406, 7.008, 15.189], [0.617, 0.282, 23.576], [5.692, 0.68, 19.416], [5.679, 6.968, 17.646], [4.164, 8.394, 18.238], [10.294, 0.46, 17.457], [9.693, 6.713, 17.775], [7.66, 0.942, 19.559], [7.622, 5.533, 23.593], [9.374, 6.83, 23.215], [4.122, 2.722, 23.635], [4.126, 4.166, 22.11], [2.373, 0.327, 21.623], [5.743, 4.363, 17.834], [4.125, 5.532, 23.585], [2.214, 9.43, 18.04], [9.753, 1.182, 15.945], [5.845, 9.954, 14.455], [2.063, 4.024, 18.235], [2.269, 0.047, 16.223], [4.048, 3.117, 17.906], [4.789, 3.914, 12.51], [3.708, 5.534, 12.042], [8.755, 4.283, 14.32], [2.682, 1.458, 17.516], [4.765, 2.799, 10.921], [3.631, 8.258, 12.011], [2.512, 6.2, 15.819], [0.742, 9.144, 13.99], [2.013, 8.432, 15.008], [3.787, 4.65, 16.257], [7.259, 3.87, 12.088], [4.146, 6.95, 19.688], [8.056, 9.627, 14.294], [4.17, 8.878, 14.426], [0.72, 6.923, 19.889], [4.207, 9.536, 16.412]]}, "run_times": ["melt and quench of 2 cells with the learned potential PET-MAD, 64 runs (165 atoms): 1,991 to 5,880 s each on 4 vCPUs (AMD EPYC, Intel Xeon).", "r²SCAN relaxation, 128 runs (165 atoms): 129 to 1,307 s each on 16 vCPUs (AMD EPYC, Intel Xeon).", "HSE06 single point, 4 runs (165 atoms): 437 to 1,139 s each on 16 vCPUs (AMD EPYC, Intel Xeon)."]}